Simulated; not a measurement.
{"formula": "Ca2AgSn5", "space_group": "I-42m", "property": "relaxed structure and formation energy", "method": {"name": "r²SCAN", "program": "dft", "known_error": "On alloys and other crystals with few anions or none in our tests, it missed measured formation enthalpies by 0.05 eV per atom and volumes by 1.5% on average. Its competing phases and elements may have used any of our builds. Put on one zero, their energies agreed within 0.13 meV per atom in nine of ten, but about one magnetic run in fifty ended in another state."}, "notes": ["A learned potential took the relaxation's first steps, and DFT finished it. No distortion of lower symmetry was looked for, except any that an order of spins or orbitals brings, so the crystal may be unstable against one.", "The values with spin–orbit coupling rest on a further run, with no atom moved. All the others leave it out.", "The hull is built from a list of measured and predicted phases of these elements, in the same method. Most of those were relaxed by a learned potential and then loosely by DFT, which in a few left the potential's cell as it was.", "In our tests the cohesive energies of 22 transition metals missed by 0.4 eV per atom on average, and a compound carries its elements' errors in proportion.", "The states at the Fermi level are averaged over about 0.1 eV.", "A label such as Sn1 counts that element's sites, in the structure's order.", "The formation energy is relative to fcc Ca, fcc Ag and grey Sn.", "Our list of phases has no other structure of this formula, so none was compared.", "r²SCAN puts grey tin, the reference for Sn, about 0.1 eV per atom too far below white tin, the metal (against the real difference in Mehl et al., arXiv:2010.07168). So a metal's formation energy can be about 0.1 eV too high for each Sn atom, as our fit to measured intermetallics also finds, with a wide scatter. That changes its energy above the hull only where elemental Sn is a competing phase."], "values": {"formation_energy_eV_per_atom": -0.33, "energy_above_hull_meV_per_atom": 87, "cohesive_energy_eV_per_atom": 3.25, "band_gap_eV": 0.0, "states_at_fermi_level_per_eV_per_atom": 0.45, "unenhanced_sommerfeld_coefficient_mJ_per_K2_per_mol_of_atoms": 1.05, "density_g_per_cm3": 6.21, "volume_Å3_per_atom": 26.12, "magnetic_order": "none", "formation_energy_with_spin_orbit_eV_per_atom": -0.33, "band_gap_with_spin_orbit_eV": 0.0, "states_at_fermi_level_with_spin_orbit_per_eV_per_atom": 0.42, "dimensions_of_bonding": 3, "is_polar": false, "nearest_neighbours_Å": {"Ag–Sn": 2.91, "Sn–Sn": 2.98, "Ca–Sn": 3.3}, "neighbours": {"Ca": "10 Sn (4 at 3.30, 4 at 3.36 and 2 at 3.42 Å) and 2 Ag at 3.42 Å [distorted cuboctahedron]", "Ag": "8 Sn (4 at 2.91 and 4 at 3.70 Å) and 4 Ca at 3.42 Å", "Sn1": "8 Sn (4 at 2.98 and 4 at 3.64 Å) and 4 Ca at 3.42 Å", "Sn2": "2 Ag at 2.91 and 3.70 Å, 6 Sn (1 at 2.98, 4 at 3.50 and 1 at 3.64 Å) and 4 Ca (2 at 3.30 and 2 at 3.36 Å)"}, "lowest_mixture_of_other_formulas": [{"formula": "CaSn2", "space_group": "R-3m", "share_of_atoms": 0.375, "formation_energy_eV_per_atom": -0.548, "structure_is_by_analogy": true}, {"formula": "CaAgSn", "space_group": "P-6m2", "share_of_atoms": 0.375, "formation_energy_eV_per_atom": -0.564, "structure_is_by_analogy": true}, {"formula": "Sn", "share_of_atoms": 0.25}], "energy_above_that_mixture_meV_per_atom": 87}, "structure": {"cell": {"a": 6.849, "c": 8.907}, "sites": [["Ca", "4c", 0, 0.5, 0], ["Ag", "2a", 0, 0, 0], ["Sn", "2b", 0, 0, 0.5], ["Sn", "8i", 0.1989, 0.1989, 0.2448]], "relaxed_in": "r²SCAN", "before_relaxation": {"source": "a calculated one from the Alexandria database", "space_group": "Fmm2", "cell": {"a": 9.493, "b": 9.689, "c": 9.087}, "sites": [["Ca", "8b", 0.25, 0.25, 0], ["Ag", "4a", 0, 0, 0.0019], ["Sn", "4a", 0, 0, 0.5006], ["Sn", "8c", 0, 0.2109, 0.2452], ["Sn", "8d", 0.2122, 0, 0.7558]]}}, "notes_on_the_results": {"notes": ["The crystal's relaxation began in space group Fmm2 with 8 atoms in the primitive cell, and ended within 0.03 Å of the higher symmetry of space group I-42m.", "No moments survive from a start with parallel spins."]}, "run_times": {"relaxation_and_ground_state": ["The learned potential PET-MAD, first guess at the structure, which DFT may not use (8 atoms): 9 s on 4 vCPUs (Intel Xeon).", "r²SCAN single point, 3 runs (8 atoms): from 14 s (144 k-points, light settings) to 30 s (4×4×4 k-mesh, spin-polarised) on 4 vCPUs (Intel Xeon), summing to 69 s.", "r²SCAN relaxation, 2 runs (8 atoms): 15 s (432 k-points, 7 steps) and 29 s (6×6×6 k-mesh, 8 steps) on 16 vCPUs.", "r²SCAN single point with band energies (8 atoms, 6×6×6 k-mesh, bands at 171 k-points): 15 s on 16 vCPUs (AMD EPYC).", "r²SCAN single point with density of states (8 atoms, 105 k-points, 840-point k-mesh for the density of states): 16 s on 16 vCPUs (Intel Xeon).", "r²SCAN+SOC single point with density of states (8 atoms, 105 k-points, 840-point k-mesh for the density of states): 33 s on 16 vCPUs (AMD EPYC).", "Together these used 34 vCPU-minutes."]}}